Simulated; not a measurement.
{"formula": "Zr5CuAl2", "space_group": "Pbam", "property": "orbital make-up of the electronic states", "method": {"name": "r²SCAN, with Löwdin's projections of the states", "program": "our DFT code", "known_error": "In our tests on 61 crystals, our DFT code and VASP agreed within 0.05 eV on a centre and 1 point on a share nine times in ten, but another choice of orbitals often changes a share by 10 to 60% of itself, and typically moves a centre by 0.1 eV, or by 0.3 for an early metal's d and 0.7 for a metal's p."}, "notes": ["Our DFT code projects the states on free atoms' orbitals, made orthogonal by Löwdin's method, and our own script averages over energy, so counts and shares are approximate.", "A shell's centre is the mean energy of the middle 80% of its filled states, over all its element's atoms, and its marks are the means around their 10% and 90% points. Its count includes its share of the bonds, so a formally empty shell has one too.", "Energies are from the Fermi level, and states are counted down to −12 eV, or −17 for Zr 4d and Al 3p. A shell may have gaps between its marks, so its centre is a mean and needn't be a level. Weight in a distant band can pull a mark far out, and the centre too.", "Densities of states are of both spins, and are converged to about 5%, except beside narrow peaks and in dips. Those at the Fermi level are averaged over about 0.1 eV, so beside a steep edge they take in its tail.", "The rest of the states lies in shells that aren't named, such as most elements' outer s, or in no orbital, as between the atoms. Most metals' empty p shells aren't projected on, so their neighbours' counts and shares take in part of that weight."], "structure": {"cell": {"a": 5.906, "b": 11.73, "c": 4.59}, "sites": [["Zr", "2a", 0, 0, 0], ["Zr", "4g", 0.0972, 0.2687, 0], ["Zr", "4h", 0.1782, 0.6136, 0.5], ["Cu", "2c", 0, 0.5, 0], ["Al", "4h", 0.165, 0.8647, 0.5]], "relaxed_in": "r²SCAN", "starting_structure": "a calculated one from the Alexandria database"}, "values": {"filled_shells": {"Zr 4d": {"electrons_per_atom": 3.1, "centre_eV": -1.54, "lower_mark_eV": -4.0, "upper_mark_eV": -0.2}, "Cu 3d": {"electrons_per_atom": 9.7, "centre_eV": -3.11, "lower_mark_eV": -3.4, "upper_mark_eV": -2.0}, "Al 3p": {"electrons_per_atom": 2.4, "centre_eV": -2.16, "lower_mark_eV": -4.2, "upper_mark_eV": -0.6}}, "states_at_the_fermi_level_per_eV_per_atom": 0.87, "mean_states_per_eV_per_atom_in_ranges_from_the_fermi_level": {"−1.5 to 0 eV": 0.98, "−0.3 to 0 eV": 0.99, "0 to 0.3 eV": 0.78, "0 to 1.5 eV": 0.76}, "shares_at_the_fermi_level_percent": {"Zr 4d": 77, "Al 3p": 13, "Cu 3d": 2, "the rest": 9}, "states_at_the_fermi_level_per_eV_per_atom_of_its_element": {"Zr 4d": 1.07, "Cu 3d": 0.13, "Al 3p": 0.44}}, "ground_state": {"method": "r²SCAN", "program": "our DFT code", "energy_above_hull_meV_per_atom": 83, "magnetic_order": "none"}, "notes_on_the_results": {"notes": ["Within 1.5 eV of the Fermi level the density of states, per eV and atom and averaged over about 0.1 eV, is highest (1.20) at −0.35 eV. It stays above half of that from −2.28 to +1.18 eV, which reaches beyond those 1.5 eV. Within 1.5 eV of the Fermi level it is lowest (0.60) at +1.20 eV."]}, "run_times": {"this_property": ["Our DFT code, r²SCAN single point with density of states (16 atoms, 144 k-points, 924-point k-mesh for the density of states): 38 s on 16 vCPUs (AMD EPYC)."]}}